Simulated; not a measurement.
{"formula": "Cs2Gd4Cu4S9", "space_group": "C2/m", "property": "magnetic ordering temperature, exchange couplings and magnons", "method": {"name": "r²SCAN fit to collinear orders' energies, with a classical Monte Carlo", "program": "The DFT code and UppASD 6.0.2", "known_error": "Our tests had too few crystals with such spins to give its error."}, "notes": ["These values belong to the calculated collinear order, which may well not be the real one, and another order would have others.", "The couplings are from the energies of collinear orders, with the relaxed crystal held. 22 runs were made, in cells of up to 38 atoms. The k-meshes have 12 to 36 points.", "The model leaves out anisotropy, which can hold a collinear order against a small gain.", "The Curie–Weiss temperature is much rougher than an ordering temperature, and can have the wrong sign where couplings compete.", "A coupling's neighbours are the number of such pairs that an atom of its first site has, on average.", "With the same couplings, quantum spins S would have mean-field and Curie–Weiss temperatures (S + 1)/S times as large as these classical ones.", "The model leaves out the spins' dipolar energy, which matters where they order at a few kelvin.", "An element's sites are numbered as they come in the structure.", "The remaining notes are on the crystal's structure and ground state.", "r²SCAN can choose the wrong magnetic order, or give one to a crystal that really has none."], "caution": "Some of these results are doubtful; see the notes after them.", "values": {"neel_temperature_K": null, "mean_field_temperature_K": null, "curie_weiss_temperature_K": -16, "model_keeps_the_order": false, "magnon_bandwidth_meV": null, "mean_spins_with_what_they_induce_μB": {"Gd1": 7.0, "Gd2": 7.0}, "chief_couplings": [{"pair": "Gd1–Gd1", "distance_Å": 4.0, "neighbours": 2, "spins": "parallel", "J_meV": -0.6}, {"pair": "Gd1–Gd1", "distance_Å": 4.07, "neighbours": 2, "spins": "opposed", "J_meV": -1.0}, {"pair": "Gd1–Gd1", "distance_Å": 7.45, "neighbours": 2, "spins": "opposed", "J_meV": 0.02}, {"pair": "Gd2–Gd2", "distance_Å": 4.0, "neighbours": 2, "spins": "parallel", "J_meV": -0.24}, {"pair": "Gd2–Gd2", "distance_Å": 4.13, "neighbours": 1, "spins": "opposed", "J_meV": -0.21}, {"pair": "Gd2–Gd2", "distance_Å": 4.18, "neighbours": 2, "spins": "opposed", "J_meV": -1.1}, {"pair": "Gd2–Gd2", "distance_Å": 5.75, "neighbours": 2, "spins": "opposed", "J_meV": -0.57}, {"pair": "Gd1–Gd2", "distance_Å": 5.36, "neighbours": 1, "spins": "opposed", "J_meV": -0.46}, {"pair": "Gd1–Gd2", "distance_Å": 6.69, "neighbours": 2, "spins": "opposed", "J_meV": -0.05}, {"pair": "Gd1–Gd2", "distance_Å": 8.04, "neighbours": 2, "spins": "parallel", "J_meV": -0.01}]}, "structure": {"cell": {"a": 14.094, "b": 3.998, "c": 16.351, "beta": 108.05}, "sites": [["Cs", "4i", 0.0286, 0, 0.7676], ["Gd", "4i", 0.2293, 0, 0.6016], ["Gd", "4i", 0.3467, 0, 0.9466], ["Cu", "4i", 0.2397, 0, 0.218], ["Cu", "4i", 0.4304, 0, 0.5378], ["S", "2a", 0, 0, 0], ["S", "4i", 0.1415, 0, 0.4276], ["S", "4i", 0.2925, 0, 0.0965], ["S", "4i", 0.3334, 0, 0.7751], ["S", "4i", 0.3966, 0, 0.3832]], "relaxed_in": "r²SCAN", "starting_structure": "a calculated one from the Open Quantum Materials Database"}, "ground_state": {"method": "r²SCAN", "program": "dft", "energy_above_hull_meV_per_atom": 6, "magnetic_order": "antiferromagnetic"}, "notes_on_the_results": {"notes": ["They are fitted to E = −Σ J e·e over pairs of unit vectors, so a positive J favours parallel spins. There are 14 couplings, out to 8.0 Å, which take in those of longer bonds. Of the couplings, 4 are too small to tell from none, and taken as none. The fit has no separate term for 4 bonds within that reach, the shortest at 6.97 Å, so their couplings are either missing or taken in by others. The model lacks a coupling between spins two steps apart along a row of neighbours, at 8.0 Å, which no order in a merely doubled cell can show. The fit misses the energies by 0.01 meV per spin, where those energies span 3.3 meV per spin.", "All of one atom's couplings add up to: Gd1 +1.27, Gd2 +3.61 meV. In such a sum each counts as positive where it favours this order. In the model, parallel spins lie 3.3 meV per spin above this order, with the structure held.", "Cooled in UppASD, the model ends in a spiral or canted state, 0.05 meV per spin below this order. That gain is 3.7% of the cooled state's energy. In that state the Gd1–Gd1 pairs at 4.00 Å that are parallel in this order have a mean cosine of −0.15, and the Gd1–Gd1 pairs at 4.07 Å that are opposed in this order have a mean cosine of −0.60.", "In a classical Monte Carlo (UppASD) the cooled state orders at 6.8 K, against 12 K in mean field. Since that state isn't the collinear order that was calculated, neither of its temperatures is given as a value.", "The remaining notes are on the crystal's structure and ground state.", "At its size, the gap in r²SCAN is typically 20 to 40% too narrow, by our tests, and can be under half the real one."]}, "run_times": {"this_property": ["r²SCAN single point, 22 runs (spin-polarised): from 11 s (19 atoms, 36 k-points) to 57 s (38 atoms, 12 k-points) on 16 vCPUs (Intel Xeon), summing to 11 min.", "UppASD, classical Heisenberg Monte Carlo temperature scan with the model's ground state (4 spins and 23 couplings per cell, supercells of some thousands of spins): 37 s on 16 vCPUs (AMD EPYC).", "Together these used 3.1 vCPU-hours."]}}